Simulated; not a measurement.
{"formula": "EuMnO3", "space_group": "Pnma", "property": "a first look at the mean thermal expansion and, from orthorhombic up, each axis's", "method": {"name": "quasi-harmonic phonons in a learned potential, starting from the crystal as relaxed in r²SCAN+U (U = 1.7 eV on Mn)", "program": "the learned potential PET-OMat", "settings": {"potential": "PET-OMat"}, "run_in": "PET-OMat", "by_quantity": ["bulk modulus: PET-OMat, Reuss's bound at 300 K, on a structure that the potential relaxed and DFT didn't", "Grüneisen parameter: PET-OMat, quasi-harmonic to first order, on a structure that the potential relaxed and DFT didn't, at 300 K", "heat capacity: PET-OMat, quasi-harmonic to first order, at constant pressure, on a structure that the potential relaxed and DFT didn't, at 300 K", "linear thermal expansion: PET-OMat, quasi-harmonic to first order, on a structure that the potential relaxed and DFT didn't, at 300 K; a mean over directions"], "in_general": "The potential, not DFT, relaxes the crystal, whose phonons are calculated with it pulled and pushed. Grüneisen's relation gives the expansion, at the volume of 0 K. A potential's phonons can change erratically with strain. Which axis expands most is often wrong. The potential gives the forces and stresses. Our own scripts relax the crystal and take its compliance and force constants by finite differences, phonopy interpolates those, and the scripts sum over the modes.", "caveats": ["The phonons are on a dense mesh, with the crystal pulled and pushed a little. The axes are those of its cell in Pnma, with a = 5.57, b = 7.76 and c = 5.49 Å. The values along them are very unsure: the length of our pulls alone can part two equivalent directions by 10 × 10⁻⁶/K, as it did when hcp Zr was treated as orthorhombic. It leaves out electrons, spins, defects, melting and other changes of phase, and any anharmonicity beyond the modes' shift with strain.", "This first-order formula was chosen here over the full quasi-harmonic one because it matched measured expansions better, and this crystal may have been among those compared."]}, "values": {"mean_linear_thermal_expansion_at_300_K_by_a_learned_potential_in_10⁻⁶/K": 15.1, "mean_linear_thermal_expansion_from_300_to_1000_K_by_a_learned_potential_in_10⁻⁶/K": null, "mean_Grüneisen_parameter_at_300_K_by_a_learned_potential": 2.14, "thermal_pressure_coefficient_at_300_K_by_a_learned_potential_in_MPa/K": 6.31, "Reuss_bulk_modulus_at_300_K_by_a_learned_potential_in_GPa": "134.2 (and 145.6 at 0 K without vibrations)", "heat_capacity_at_constant_pressure_at_300_K_by_a_learned_potential_in_J/(K·mol_of_atoms)": 21.9, "thermal_expansion_along_a_at_300_K_by_a_learned_potential_in_10⁻⁶/K": 12.9, "thermal_expansion_along_b_at_300_K_by_a_learned_potential_in_10⁻⁶/K": 23.4, "thermal_expansion_along_c_at_300_K_by_a_learned_potential_in_10⁻⁶/K": 8.9}, "structure": {"cell": {"a": 5.463, "b": 7.689, "c": 5.417}, "sites": [["Eu", "4c", 0.037, 0.25, 0.4944], ["Mn", "4a", 0, 0, 0], ["O", "4c", 0.4858, 0.25, 0.5696], ["O", "8d", 0.2091, 0.5359, 0.71]], "relaxed_in": "r²SCAN+U (U = 1.7 eV on Mn)", "starting_structure": "a measured one from the Crystallography Open Database"}, "notes_on_the_results": {"notes": ["Thermal expansion, quasi-harmonic to first order, in the learned potential PET-OMat, which learned PBE. The potential itself relaxed the crystal, to 11.86 Å³ per atom, and every value here is for that structure, which DFT didn't relax. The phonons are on a dense mesh, with the crystal pulled and pushed a little. The axes are those of its cell in Pnma, with a = 5.57, b = 7.76 and c = 5.49 Å. The values along them are very unsure: the length of our pulls alone can part two equivalent directions by 10 × 10⁻⁶/K, as it did when hcp Zr was treated as orthorhombic. It leaves out electrons, spins, defects, melting and other changes of phase, and any anharmonicity beyond the modes' shift with strain. PET-OMat learned the oxides and fluorides of Mn with a Hubbard U. PET-OMat takes no spins as input, and learned mostly from parallel ones.", "At 300 K the mean linear coefficient is 15.1 × 10⁻⁶/K: 12.9 along a, 23.4 along b and 8.9 along c. The mean coefficient is 7.1 at 100 K, 12.7 at 200 K, 16.1 at 400 K, 16.6 at 500 K and 17.1 at 700 K. By 1000 K its length along an axis has changed by over 1.7%, beyond which this first-order theory isn't trusted. At face value, and if the crystal stays solid, it gives an average of 16.8 from 300 to 1000 K, which isn't counted as a result. The modes and the stiffness are kept as at 0 K, so a real crystal's coefficient usually rises further when hot.", "At 300 K the coefficient is the mean Grüneisen parameter, 2.14, times the heat capacity, 2.95 J/(K cm³), over three times the bulk modulus, 139.4 GPa by Reuss's bound, all at the volume that zero-point motion gives at 0 K. The first two multiply to the thermal pressure coefficient, by which the pressure rises at fixed volume: 6.31 MPa/K.", "The lowest third of the modes, at 123 cm⁻¹ on average and with 57% of their kinetic energy on Eu, have a Grüneisen parameter of 2.21, and add 5.9 × 10⁻⁶/K to the mean coefficient. For the middle third (282 cm⁻¹, 65% on O) those are 2.09 and 5.0, and for the highest (412 cm⁻¹, 86% on O) 2.10 and 4.2.", "If the cell were held, the thermal pressure would grow by 5.86 along a, 7.33 along b and 6.07 along c, in MPa/K. The compliances that turn that into strain, at the volume of 0 K, are S₁₁ = 8.08, S₂₂ = 8.89, S₃₃ = 6.35, S₁₂ = −3.81, S₁₃ = −1.07 and S₂₃ = −3.20 per TPa.", "Zero-point motion changes the static crystal's volume by +1.01%, and warming to 300 K by a further +0.83%. That takes the bulk modulus from the static crystal's 145.6 GPa to 134.2. The heat capacity at 300 K is 21.3 J/(K·mol of atoms) at constant volume, and 21.9 at constant pressure."]}, "run_times": {"this_calculation": ["The learned potential PET-OMat, relaxation (20 atoms): 14 s on 4 vCPUs (AMD EPYC).", "The learned potential PET-OMat, relaxation, and quasi-harmonic phonons in supercells (20-atom unit cell): 4.9 min on 4 vCPUs (AMD EPYC).", "Together these used 20 vCPU-minutes."]}}